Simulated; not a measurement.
{"formula": "ZnSnN2", "space_group": "I-42d", "property": "point defect", "of": {"defect": "Gd on Zn's site"}, "method": {"name": "r²SCAN supercell at one k-point, searched from several starting structures in PBEsol, corrected for its size, and set against HSE06's band edges, with the 4f electrons of Gd held in the core, as many as Gd³⁺ has, but put in the valence for a final correction to the energy", "program": "VASP 6.6.1, with our DFT code for the band edges and the permittivity, and pydefect 0.10.1 for the correction", "known_error": "This sort of defect wasn't checked systematically, but donors' levels deeper than 0.1 eV were 0.4 eV from measured ones on average, and anion vacancies' 0.6 eV; any level at which the 4f shell of Gd gains or loses an electron is missing, and so is any charge that needs one; formation energies were 0.5 eV off for Schottky and Frenkel pairs, nearly all in halides, and a like calculation of neutral oxygen vacancies was 0.8 eV off. The correction for Gd's 4f electrons hasn't been checked against measurement."}, "notes": ["Only the nearest neighbours are listed, so longer bonds may be left out."], "caution": "Some of these results are doubtful; see the notes after them.", "values": {"host_band_gap_eV": 1.17, "stable_charges": [1, 0], "further_charges_may_be_stable": true, "transition_levels": [{"charges": "+1/0", "above_valence_band_eV": 1.17, "below_conduction_band_eV": 0.01, "kind": "shallow donor"}], "formation_energy_with_fermi_level_at_valence_band_top_eV": {"+1": -0.14, "0": 1.02}, "formation_energy_with_fermi_level_in_mid_gap_eV": 0.44, "growth_for_these_energies": {"chemical_potentials_from_elements_at_0_K_eV": {"Gd": -3.4, "Zn": 0.0}, "in_equilibrium_with": ["elemental Sn", "elemental Zn", "solid GdN from the Materials Project"]}}, "structure": {"cell": {"a": 4.745, "c": 9.575}, "sites": [["Zn", "4a", 0, 0, 0], ["Sn", "4b", 0, 0, 0.5], ["N", "8d", 0.2468, 0.25, 0.125]], "relaxed_in": "r²SCAN", "starting_structure": "a calculated one from the Open Quantum Materials Database"}, "ground_state": {"method": "r²SCAN", "program": "our DFT code", "energy_above_hull_meV_per_atom": 8, "magnetic_order": "none"}, "notes_on_the_results": {"notes": ["Charges from +1 to −1 were calculated, in a supercell of 64 atoms whose images lie 9.5 Å apart. There, at one mean-value k-point, away from Γ, VASP relaxed seven defect structures with PBEsol, and then, with r²SCAN, the best at each charge that the defect held. A relaxation stops, often at its first step in the second functional, once it is predicted to gain under 4 meV more in the first or 8 meV in the second, and that gain is counted. One that runs out of steps may have up to 50 meV left. The size correction (after Kumagai and Oba) uses a static permittivity of 12.5 to 12.8 by axis, from our DFT code's perturbation theory with r²SCAN. That functional gives this crystal a direct gap of only 0.39 eV, so the permittivity is a rough one, from a coarse k-mesh that avoids the points of high symmetry.", "Aligned by the mean electrostatic potential, HSE06's valence-band top lies 0.58 eV below r²SCAN's, and its conduction-band bottom 0.19 eV above r²SCAN's, whose gap is 0.41 eV with the supercell's settings. These values leave out spin–orbit coupling, which hardly changes the ground state's gap. Unless it is said below, a deep level stays put while those edges move, so its depth changes by that edge's shift.", "The level (+1/0) is shallow: no deeper state of its electron was found by a search that began in PBEsol, and a hydrogen-like model with a calculated band mass of 0.087 free-electron masses binds it by under 0.01 eV.", "At a charge of +1, it has 4 N at 2.24 Å, where Zn had 4 N at 2.05 Å.", "By these energies the crystal can't form from N₂ at 1000 K and 1 bar (−1.03 eV for N), so the growth that needs the least of that gas is taken, whether or not it is the best.", "The 4f electrons of Gd are held in the core, so any band edge, level or trapping that they would bring is left out. But the competing phases have those electrons in the valence. So VASP repeated the finished supercell that way at a charge of +1, with the atoms held and seven more unpaired electrons, and likewise the ferromagnetic metal. That moved the formation energy by +0.26 eV at +1, which the energies here include. The change at +1 is taken to hold at a charge of 0 too, where Gd's own state is much the same. At a charge of −1 the extra electrons spread widely from each of the search's usual starting structures that settled in PBEsol, whose conduction band lies too low. So two distorted starting structures were relaxed again at a k-point where that band lies 0.93 eV higher. None gave a settled structure with those electrons localised in the gap. A DX centre isn't ruled out.", "With the Fermi level less than 0.14 eV above the valence-band top its energy is below zero, so it would form until it had pushed the Fermi level back.", "The remaining notes are on the crystal's structure and ground state.", "The crystal lies 8 meV per atom above another structure of this formula, one from the Materials Project in space group Pna2_1.", "In r²SCAN, a gap as narrow as this crystal's is often half the real one, or less."]}, "run_times": {"this_property": ["Our DFT code, r²SCAN single point (8 atoms, 75 k-points): 5 s on 4 vCPUs (AMD EPYC).", "Our DFT code, HSE06 single point (8 atoms, 147 k-points): 7.5 min on 16 vCPUs (AMD EPYC).", "Our DFT code, r²SCAN single point with band energies (8 atoms, 6×6×6 k-mesh, bands at 4 k-points): 9 s on 4 vCPUs (AMD EPYC).", "Our DFT code, r²SCAN DFPT permittivity and Born charges with their ground state (8 atoms, 75 k-points): 3.1 min on 4 vCPUs (AMD EPYC).", "Our DFT code, r²SCAN DFPT Γ-point phonons with their ground state (8 atoms, 75 k-points): 10 min on 4 vCPUs (AMD EPYC).", "pydefect, finite-size charge corrections, 7 runs: 2 to 3 s each on 4 vCPUs, summing to 15 s.", "Its runs, timed or not, include those on the perfect crystal, and any on an element, but not those behind its hull of competing phases."]}}